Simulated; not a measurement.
{"material": "amorphous Sb₃₇Ge₁₈Te₄₅", "family": "selector and phase-change alloys", "design": {"base": "Te", "second": "Sb", "second_percent": 37, "third": "Ge", "third_percent": 18, "fourth": null, "fourth_percent": 0}, "nominal_atomic_percent": {"Ge": 18.0, "Sb": 37.0, "Te": 45.0}, "method": "One cell of this glass, which learned potentials quenched from the melt and DFT then relaxed. One cell's values scatter about the glass's. The melts were cooled under a load, which was chosen to bring six trial glasses near their measured densities. So fast a quench leaves more disorder than a real glass has, and the composition may really crystallise or unmix. The cells were relaxed in r²SCAN+rVV10 at one k-point, without spin, first by VASP and then more tightly by our DFT code, which moved this cell's atoms by up to 1.07 Å. The density, the neighbours, the spectrum and HSE06's levels are our DFT code's, of the cells as it left them. The moduli, the formation energy and any dielectric constant are VASP's, of the cells as VASP had left them. A cell counts as relaxed if no force is over 0.15 eV/Å. A learned potential proposes how the ions follow a strain or a field, and directions in which it slides are pinned. That can leave one cell's modulus a fifth too high. The moduli are Voigt's averages, an upper bound. Neighbours are counted within 0.4 Å of the sum of their covalent radii but not across four-membered rings, and their means are over the atoms. The mean bond length averages each kind of bond's median. The formation energy is from the elements' crystals and molecules, whose runs had their own cutoff and k-meshes, with no correction. The electrons' responses are plain r²SCAN's. The spectrum is our DFT code's, of independent electrons on a 2×2×2 mesh, with the empty bands raised by HSE06's shift. Tauc's line is fitted where α is 100,000 to 400,000 per cm. The index is at 1550 nm, from that spectrum alone. The index leaves out the defects' absorption, below the Tauc gap or under 0.25 eV in r²SCAN. A nearly gapless cell's index can be a fifth from the others'. In plain r²SCAN this cell's gap is 0.50 eV at Γ, but 0.24 eV on the spectrum's mesh, so a gap at Γ overstates its band gap.", "check_against_measurements": {"summary": "Against measurements on chalcogenide films and glasses, this method's mean error, and its root-mean-square error in a change, were: density 3% low and 4% (32 cases, and 1 with no value); Young's modulus 14% low and 20% (32 cases); index 7% high and 11% (18 cases); dielectric constant κ 4% high and 24% (8 cases, and 2 with no value); Tauc gap 22% low and 29% (27 cases). Over amorphous materials of all sorts, they were 1% high and 2% for 50 bond lengths, and 1% high and 13% for 53 coordination numbers. Between like materials the Tauc gap did no better than predicting no change. There were too few cases to judge dielectric constant κ. No formation energy or thermal conductivity was compared. The check didn't have our DFT code's relaxation, spectra and levels, so the errors with those are untested.", "properties": {"density": {"bar": "met", "least_change_taken_as_resolved": "10%"}, "Young's modulus": {"bar": "missed, with an error in a change of 20%, against a bar of 13% and 44% for predicting no change", "least_change_taken_as_resolved": "22%"}, "refractive index": {"bar": "missed, with an error in a change of 11%, against a bar of 3.5% and 22% for predicting no change", "least_change_taken_as_resolved": "13%"}, "mean bond length": {"bar": "missed, with an error in a change of 2.7% among films, against a bar of 2% and 22% for predicting no change", "least_change_taken_as_resolved": "4%"}, "mean coordination number": {"bar": "missed, with an error in a change of 13% (15% among films), against a bar of 10% and 69% for predicting no change", "least_change_taken_as_resolved": "17%"}}, "failed": {"Tauc gap, between like materials": "an error in a change of 29%, against a bar of 9% and 24% for predicting no change"}}, "atoms_in_the_cell": {"Ge": 18, "Sb": 38, "Te": 46}, "density_g_per_cm3": 5.764, "youngs_modulus_gpa": null, "mean_coordination": 2.824, "mean_bond_length_angstrom": 2.805, "formation_energy_ev_per_atom": 0.055, "refractive_index": 5.168, "tauc_gap_ev": 0.409, "bulk_modulus_gpa": null, "shear_modulus_gpa": null, "hse06_gap_between_levels_at_gamma_ev": 0.658, "failures": [], "structure_from_the_learned_potential": {"cubic_cell_side_angstrom": 14.86, "positions_angstrom": {"Ge": [[6.083, 1.286, 6.201], [4.297, 0.154, 2.055], [5.703, 11.088, 0.919], [12.512, 8.499, 3.136], [5.322, 8.078, 6.231], [14.718, 13.848, 10.205], [5.187, 2.611, 8.045], [13.825, 6.66, 14.774], [7.204, 2.585, 9.399], [0.17, 3.231, 13.561], [0.627, 10.213, 9.372], [4.18, 3.513, 14.631], [6.878, 11.041, 12.789], [8.816, 14.694, 11.637], [4.385, 12.172, 4.777], [11.891, 8.587, 9.331], [2.952, 7.76, 0.53], [14.648, 0.641, 13.424]], "Sb": [[7.486, 5.261, 4.697], [10.561, 12.367, 14.053], [8.799, 10.558, 10.679], [6.651, 8.396, 10.121], [1.059, 6.046, 10.782], [11.504, 0.147, 0.079], [9.825, 14.695, 7.958], [5.442, 7.115, 3.717], [8.762, 1.63, 5.898], [1.4, 9.845, 5.515], [4.494, 10.3, 9.475], [0.521, 2.554, 4.793], [9.737, 2.222, 12.492], [11.979, 4.834, 10.949], [8.057, 10.6, 4.211], [6.947, 3.083, 2.911], [8.997, 3.79, 7.837], [2.865, 2.467, 11.293], [12.631, 2.018, 5.678], [10.407, 8.448, 11.916], [4.009, 4.898, 7.346], [1.566, 11.131, 12.767], [5.912, 6.875, 12.519], [0.345, 4.378, 2.533], [13.88, 9.378, 7.391], [10.301, 14.626, 2.684], [9.416, 6.296, 2.729], [8.641, 4.99, 0.102], [0.208, 6.54, 7.977], [0.152, 13.209, 6.397], [1.304, 7.856, 3.436], [11.593, 11.748, 4.936], [7.328, 14.729, 9.452], [12.985, 2.642, 1.74], [1.841, 11.824, 1.719], [2.425, 9.005, 11.009], [5.906, 5.056, 1.102], [7.333, 3.759, 11.808]], "Te": [[0.744, 9.242, 14.761], [1.975, 12.29, 8.43], [10.684, 12.948, 10.988], [2.591, 5.309, 13.562], [14.724, 3.345, 10.805], [5.277, 13.766, 6.791], [12.476, 4.172, 14.264], [13.489, 7.227, 12.126], [9.084, 12.973, 5.785], [1.118, 3.841, 7.303], [2.964, 5.649, 4.114], [6.668, 6.534, 7.892], [3.774, 9.831, 2.594], [9.826, 9.617, 8.059], [12.236, 6.024, 8.336], [14.122, 10.643, 3.365], [2.42, 13.936, 3.669], [13.745, 6.329, 4.207], [2.968, 8.188, 7.418], [10.998, 2.45, 9.284], [4.436, 9.056, 13.536], [8.197, 7.872, 13.891], [12.716, 12.03, 7.623], [5.333, 1.842, 12.866], [13.943, 11.241, 11.298], [14.07, 13.601, 0.273], [2.478, 1.975, 1.012], [5.196, 12.406, 11.264], [3.855, 5.095, 10.188], [1.81, 14.504, 12.061], [10.759, 8.871, 5.138], [6.436, 12.767, 3.025], [3.488, 0.936, 9.033], [7.698, 8.651, 2.115], [11.679, 8.166, 0.664], [7.88, 13.387, 13.79], [8.699, 1.877, 0.256], [10.232, 11.829, 2.13], [12.874, 14.557, 4.02], [3.857, 12.876, 14.813], [10.936, 3.412, 3.449], [9.329, 6.129, 10.588], [4.601, 2.212, 4.237], [12.797, 0.5, 11.53], [6.362, 10.395, 6.569], [14.474, 0.716, 7.763]]}}, "structure_relaxed_by_dft": {"cubic_cell_side_angstrom": 15.038, "positions_angstrom": {"Ge": [[6.008, 1.303, 6.382], [4.324, 0.137, 2.131], [5.668, 11.39, 0.956], [12.641, 8.51, 3.076], [5.667, 8.266, 6.306], [15.014, 14.183, 10.58], [5.154, 2.63, 8.285], [13.799, 6.673, 15.03], [7.204, 2.518, 9.591], [15.027, 3.491, 14.006], [0.718, 10.493, 9.228], [4.165, 3.484, 14.893], [6.646, 11.207, 13.502], [9.014, 14.777, 11.714], [4.643, 12.299, 4.814], [12.356, 8.77, 9.422], [3.037, 7.791, 0.488], [14.771, 0.887, 13.847]], "Sb": [[7.767, 5.109, 4.768], [11.257, 12.009, 13.258], [8.776, 10.892, 10.192], [6.709, 8.689, 10.232], [1.062, 6.112, 11.064], [11.58, 0.361, 0.304], [9.807, 14.972, 8.084], [5.798, 7.037, 3.924], [8.704, 1.634, 6.037], [1.573, 9.838, 5.144], [4.633, 10.604, 9.472], [0.5, 2.381, 5.182], [9.874, 2.164, 12.542], [12.04, 5.058, 11.328], [8.269, 10.911, 3.976], [6.834, 3.011, 3.046], [8.974, 3.75, 7.994], [2.871, 2.416, 11.586], [12.748, 2.047, 6.0], [10.454, 9.472, 12.015], [4.128, 5.009, 7.612], [2.009, 11.021, 12.685], [6.633, 7.261, 12.796], [0.597, 4.058, 2.803], [14.142, 9.454, 7.343], [10.253, 14.702, 2.783], [9.615, 5.918, 2.634], [8.403, 4.863, 0.119], [0.26, 6.434, 8.21], [14.999, 13.551, 6.513], [1.184, 7.792, 3.201], [11.847, 11.81, 4.704], [7.328, 14.842, 9.638], [12.817, 2.525, 1.746], [1.942, 11.975, 1.767], [2.493, 9.084, 10.644], [5.777, 5.004, 1.312], [7.547, 3.762, 11.926]], "Te": [[0.888, 9.221, 14.616], [1.999, 12.526, 8.196], [10.907, 13.188, 10.652], [2.769, 5.406, 13.789], [14.839, 3.489, 11.238], [5.251, 13.949, 6.915], [12.352, 4.308, 14.582], [13.454, 7.346, 12.382], [9.398, 13.007, 5.694], [1.268, 3.808, 7.608], [2.809, 5.528, 3.835], [6.833, 6.736, 8.122], [3.823, 10.012, 2.672], [10.121, 9.516, 8.136], [12.457, 6.09, 8.622], [14.312, 10.532, 3.045], [2.535, 13.987, 3.759], [13.846, 6.372, 4.138], [3.15, 8.298, 7.093], [10.981, 2.37, 9.429], [4.567, 9.077, 13.606], [8.5, 9.033, 14.046], [12.848, 11.962, 7.554], [5.237, 1.762, 13.182], [14.427, 11.543, 11.34], [14.163, 14.074, 0.575], [2.418, 2.005, 1.183], [5.008, 12.546, 11.432], [3.861, 5.238, 10.427], [1.774, 14.82, 12.573], [10.835, 9.092, 4.902], [6.555, 13.113, 2.962], [3.436, 0.929, 9.274], [7.492, 8.462, 2.193], [11.657, 8.18, 0.697], [8.739, 13.279, 13.924], [8.669, 2.031, 0.178], [10.472, 11.994, 1.97], [12.892, 15.03, 4.018], [3.866, 13.146, 0.003], [10.789, 3.38, 3.491], [9.244, 5.987, 10.942], [4.508, 2.156, 4.404], [13.039, 0.413, 11.91], [6.717, 10.596, 6.492], [13.956, 0.564, 8.153]]}}, "structure_as_vasp_had_left_it": {"cubic_cell_side_angstrom": 15.03, "positions_angstrom": {"Ge": [[6.048, 1.292, 6.265], [4.368, 0.057, 2.007], [5.677, 11.046, 0.666], [12.697, 8.473, 3.169], [5.515, 8.218, 6.299], [14.977, 14.103, 10.464], [5.142, 2.624, 8.139], [13.94, 6.577, 15.024], [7.128, 2.4, 9.52], [0.108, 3.414, 13.926], [0.729, 10.465, 9.296], [4.179, 3.535, 14.868], [6.811, 11.301, 13.141], [8.896, 14.848, 11.763], [4.636, 12.259, 4.781], [12.329, 8.795, 9.402], [3.072, 7.667, 0.451], [14.835, 0.817, 13.703]], "Sb": [[7.623, 5.229, 4.782], [10.715, 12.422, 14.076], [8.776, 10.824, 10.51], [6.71, 8.659, 10.216], [1.103, 6.138, 10.948], [11.669, 0.009, 0.038], [9.856, 14.905, 8.061], [5.618, 7.13, 3.825], [8.771, 1.645, 6.048], [1.606, 9.848, 5.34], [4.628, 10.633, 9.564], [0.372, 2.471, 5.024], [9.761, 2.261, 12.553], [12.104, 5.141, 11.229], [8.165, 10.818, 4.06], [6.882, 3.092, 3.008], [8.912, 3.749, 8.034], [2.818, 2.494, 11.414], [12.625, 1.919, 5.85], [10.519, 9.022, 11.982], [4.138, 5.039, 7.537], [1.739, 11.098, 12.816], [6.557, 7.297, 12.817], [0.317, 4.224, 2.699], [14.158, 9.468, 7.347], [10.338, 14.626, 2.627], [9.553, 6.158, 2.708], [8.495, 5.02, 0.125], [0.252, 6.44, 8.085], [0.094, 13.566, 6.462], [1.374, 7.782, 3.378], [11.757, 11.766, 4.884], [7.339, 14.722, 9.575], [12.935, 2.615, 1.813], [1.967, 11.864, 1.794], [2.501, 9.129, 10.832], [5.823, 5.086, 1.26], [7.25, 3.586, 11.894]], "Te": [[0.874, 9.178, 14.755], [2.042, 12.501, 8.263], [10.825, 13.131, 11.137], [2.768, 5.413, 13.703], [14.909, 3.455, 11.137], [5.276, 13.949, 6.878], [12.485, 4.207, 14.532], [13.602, 7.352, 12.398], [9.28, 13.013, 5.794], [1.216, 3.818, 7.461], [3.014, 5.57, 4.053], [6.782, 6.668, 8.028], [3.828, 9.884, 2.753], [10.255, 9.897, 8.188], [12.434, 6.104, 8.53], [14.272, 10.56, 3.263], [2.553, 13.993, 3.665], [13.906, 6.337, 4.274], [3.084, 8.285, 7.329], [10.985, 2.46, 9.441], [4.519, 9.081, 13.635], [8.537, 8.95, 14.078], [12.947, 12.046, 7.563], [5.363, 1.824, 13.123], [14.269, 11.475, 11.309], [14.252, 13.892, 0.367], [2.48, 1.965, 1.08], [5.004, 12.673, 11.447], [3.91, 5.238, 10.37], [1.844, 14.8, 12.392], [10.861, 8.914, 4.994], [6.527, 12.924, 2.874], [3.354, 0.983, 9.108], [7.708, 8.554, 2.154], [11.8, 8.071, 0.766], [8.105, 13.625, 14.048], [8.793, 2.213, 0.273], [10.37, 11.842, 2.065], [12.895, 14.738, 4.004], [3.821, 12.927, 14.954], [10.916, 3.494, 3.515], [9.552, 6.54, 10.984], [4.543, 2.093, 4.255], [13.047, 0.485, 11.767], [6.544, 10.56, 6.554], [13.987, 0.571, 8.064]]}}, "notes_on_the_results": {"why_null": "Values of youngs_modulus_gpa, bulk_modulus_gpa and shear_modulus_gpa that aren't known to be sound are left out."}, "run_times": ["melt and quench on a learned NEP in LAMMPS, and an anneal on PET-MAD-S 1.6, 6 runs (98 to 102 atoms): 828 to 1,174 s each on 4 vCPUs (AMD EPYC).", "r²SCAN+rVV10 relaxation in our DFT code, 6 runs (98 to 102 atoms): 66 to 269 s each on 8 vCPUs (AMD EPYC).", "r²SCAN optical spectrum and HSE06 levels in our DFT code, 6 runs (98 to 102 atoms): 107 to 218 s each on 16 vCPUs (AMD EPYC, Intel Xeon)."]}